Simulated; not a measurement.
{"formula": "BeCdGe2P4", "space_group": "I-4", "property": "Bader charges", "method": {"name": "r²SCAN, with Bader's analysis of the density", "program": "our DFT code", "known_error": "In our tests on over 100 crystals, our DFT code's and VASP's mean charges of an element differed by 0.01 e in the median, and by about 0.3 e at most, in perchlorates, where our DFT code's match a calculation with all the electrons."}, "notes": ["A Bader charge is not an oxidation state: in a salt it's usually smaller, and in an alloy it also counts how the atoms share the space.", "Our own script averages the atoms' charges, and gives any maximum of the density on a bond between two like atoms of a non-metal or metalloid to those atoms.", "The remaining notes are on the crystal's structure and ground state.", "The gap in r²SCAN is typically 20 to 30% too narrow, by our tests."], "structure": {"cell": {"a": 5.444, "c": 10.735}, "sites": [["Be", "2a", 0, 0, 0], ["Cd", "2c", 0, 0.5, 0.25], ["Ge", "2b", 0, 0, 0.5], ["Ge", "2d", 0, 0.5, 0.75], ["P", "8g", 0.2247, 0.2538, 0.8854]], "relaxed_in": "r²SCAN", "starting_structure": "a calculated one from the Open Quantum Materials Database"}, "values": {"mean_charges_e": {"Be": 1.61, "Cd": 0.58, "Ge": 0.77, "P": -0.93}, "mean_basin_volumes_Å3": {"Be": 2.5, "Cd": 20.2, "Ge": 16.7, "P": 25.8}}, "ground_state": {"method": "r²SCAN", "program": "our DFT code", "energy_above_hull_meV_per_atom": 44, "magnetic_order": "none"}, "run_times": {"this_property": ["Our DFT code, r²SCAN single point with Bader charges (8 atoms, 245 k-points): 17 s on 4 vCPUs (AMD EPYC)."]}}